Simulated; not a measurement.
{"material": "amorphous ZrO₂ on GaSb", "family": "amorphous insulators on silicon, germanium and other cubic channels", "design": {"channel": "GaSb", "host": "Zr", "guest": null, "share": 0.3, "nitrogen": 0}, "what": "one periodic stack of amorphous ZrO₂ and GaSb(001), with two interfaces", "formula": "Ga48Zr50O112Sb40", "method": "A stack is periodic, with two abrupt interfaces on GaSb(001), and has no native oxide, interlayer, hydrogen or fixed charge. Both of the channel's faces end in Ga. The insulator has just enough extra anions to take the electrons of the faces' cut bonds. The insulator was melted and quenched between the faces by the learned potential PET-MAD, with every mass set to 25 u, under restraints that keep the channel whole, its back bonds free of anions, the anions apart and the film unpolarised. Then r²SCAN relaxed it for up to about eight steps at one k-point, with the channel's inner planes held, and lined up the two sides by the potentials at their atoms. The insulator's edges are medians over 6 cells of the glass alone, which PET-MAD quenched and r²SCAN relaxed. They are from PBE0 with 1/ε∞ of exact exchange, in one snapshot of PET-MAD's zero-point and 300 K vibrations. The channel's edges are HSE06's at r²SCAN's lattice, with the valence edge raised as spin–orbit coupling raises r²SCAN's. The code is our DFT code, but for the channel's lattice and spin–orbit shift and the glass's ε∞, which are VASP's.", "check_against_measurements": {"summary": "This method failed its check, against internal photoemission from one group on 12 channels and photoemission from seven groups on silicon. Between channels, a change in the insulator's conduction edge over the channel's valence edge was 0.68 eV off (root mean square), where 0.5 was allowed and predicting no change gives 0.70. A change of insulator was 0.69 eV off for electrons, against 0.64, and 0.87 for holes, against 0.92. Without silica, both were about twice as far off as predicting no change. Against internal photoemission, the conduction edges of insulators other than silica lay 0.5 eV too low on silicon, on average, and 0.5 eV too high on germanium. Barriers for holes were 0.7 eV too high on average, and Al₂O₃'s and HfO₂'s on silicon 0.9 to 2.3 eV too high. Nine of the alloy channels weren't compared, SiGe among them. The channel's gap, which the barrier for electrons subtracts, is unchecked, as are the density, the permittivity and the bonds.", "properties": {}}, "caveats": ["The potential feels no long-range field, and it sets where the ions near the interface end up, and so the interface's dipole. Melting eight pairs again in r²SCAN moved their mean barriers by up to 0.7 eV, and the standard errors leave that out.", "A stack has a gap if r²SCAN gives it over 0.3 eV at its one k-point. The others are averaged in, and the mean is unsound if they are the majority.", "By our own rule, a cell is partly crystallised if its cations' strongest Bragg peak is over half a perfect crystal's. Glassy ones have 0.15 to 0.4 of it, and some lie between.", "The hybrid's gaps of these glasses can miss those of real films by about 2 eV either way. Silica's is 9.9 eV against a measured 8.9 (Afanas'ev and Stesmans, 2000)."], "this_stack": {"electron_barrier_ev": 1.796, "hole_barrier_ev": 3.136, "r2scan_gap_at_one_k_point_ev": 1.092}, "mean_of_all_stacks": {"electron_barrier_ev": 1.634, "hole_barrier_ev": 3.298, "percent_with_a_gap": 100.0}, "partly_crystallised": false, "strongest_bragg_peak_of_the_cations": 0.222, "mean_atom_of_the_channel_faces": {"bonds_to_insulator_anions": 2.062, "bonds_to_insulator_cations": 0.0, "bonds_along_the_face": 0.0, "share_with_under_four_bonds": 0.0}, "largest_force_left_ev_angstrom": 0.056, "quench_ps": 13.8, "structure_from_learned_potential": {"lattice_angstrom": [[12.272, 0.0, 0.0], [0.0, 12.272, 0.0], [0.0, 0.0, 32.493]], "sites_fractional": [["Ga", 0.0161, 0.0046, 0.4717], ["Ga", 0.2625, 0.3042, 0.4641], ["Ga", 0.9916, 0.5656, 0.5069], ["Ga", 0.2175, 0.722, 0.4641], ["Ga", 0.5293, 0.0149, 0.4692], ["Ga", 0.7202, 0.2154, 0.4844], ["Ga", 0.4757, 0.5192, 0.4673], ["Ga", 0.7986, 0.8074, 0.4769], ["Sb", 0.104, 0.4016, 0.4265], ["Sb", 0.3759, 0.1332, 0.4296], ["Sb", 0.1234, 0.8775, 0.4215], ["Sb", 0.3612, 0.6267, 0.415], ["Sb", 0.6222, 0.3755, 0.4331], ["Sb", 0.8754, 0.1325, 0.43], ["Sb", 0.6391, 0.8792, 0.4226], ["Sb", 0.8812, 0.6286, 0.4366], ["Ga", 0.003, 0.2552, 0.3801], ["Ga", 0.256, 0.0043, 0.3788], ["Ga", 0.9954, 0.7454, 0.3794], ["Ga", 0.2389, 0.4897, 0.3745], ["Ga", 0.5028, 0.2548, 0.3804], ["Ga", 0.7592, 0.0087, 0.3776], ["Ga", 0.504, 0.7551, 0.3771], ["Ga", 0.7515, 0.4997, 0.3836], ["Sb", 0.125, 0.125, 0.3305], ["Sb", 0.375, 0.375, 0.3305], ["Sb", 0.125, 0.625, 0.3305], ["Sb", 0.375, 0.875, 0.3305], ["Sb", 0.625, 0.125, 0.3305], ["Sb", 0.875, 0.375, 0.3305], ["Sb", 0.625, 0.625, 0.3305], ["Sb", 0.875, 0.875, 0.3305], ["Ga", 0.0, 0.0, 0.2833], ["Ga", 0.25, 0.25, 0.2833], ["Ga", 0.0, 0.5, 0.2833], ["Ga", 0.25, 0.75, 0.2833], ["Ga", 0.5, 0.0, 0.2833], ["Ga", 0.75, 0.25, 0.2833], ["Ga", 0.5, 0.5, 0.2833], ["Ga", 0.75, 0.75, 0.2833], ["Sb", 0.125, 0.375, 0.2361], ["Sb", 0.375, 0.125, 0.2361], ["Sb", 0.125, 0.875, 0.2361], ["Sb", 0.375, 0.625, 0.2361], ["Sb", 0.625, 0.375, 0.2361], ["Sb", 0.875, 0.125, 0.2361], ["Sb", 0.625, 0.875, 0.2361], ["Sb", 0.875, 0.625, 0.2361], ["Ga", 0.0, 0.25, 0.1888], ["Ga", 0.25, 0.0, 0.1888], ["Ga", 0.0, 0.75, 0.1888], ["Ga", 0.25, 0.5, 0.1888], ["Ga", 0.5, 0.25, 0.1888], ["Ga", 0.75, 0.0, 0.1888], ["Ga", 0.5, 0.75, 0.1888], ["Ga", 0.75, 0.5, 0.1888], ["Sb", 0.125, 0.125, 0.1416], ["Sb", 0.375, 0.375, 0.1416], ["Sb", 0.125, 0.625, 0.1416], ["Sb", 0.375, 0.875, 0.1416], ["Sb", 0.625, 0.125, 0.1416], ["Sb", 0.875, 0.375, 0.1416], ["Sb", 0.625, 0.625, 0.1416], ["Sb", 0.875, 0.875, 0.1416], ["Ga", 0.0048, 0.9979, 0.0929], ["Ga", 0.2458, 0.2537, 0.0944], ["Ga", 0.0026, 0.4981, 0.0926], ["Ga", 0.2524, 0.7481, 0.0923], ["Ga", 0.5004, 0.9994, 0.0923], ["Ga", 0.7526, 0.2475, 0.0917], ["Ga", 0.5059, 0.4939, 0.0938], ["Ga", 0.7438, 0.7556, 0.0969], ["Sb", 0.1258, 0.3669, 0.041], ["Sb", 0.3792, 0.14, 0.0477], ["Sb", 0.1346, 0.8791, 0.0445], ["Sb", 0.3813, 0.6136, 0.0455], ["Sb", 0.6305, 0.3752, 0.0431], ["Sb", 0.8843, 0.1238, 0.0435], ["Sb", 0.6186, 0.8613, 0.044], ["Sb", 0.8769, 0.6397, 0.0534], ["Ga", 0.0376, 0.2123, 0.9904], ["Ga", 0.2414, 0.0347, 0.0012], ["Ga", 0.9822, 0.7697, 0.0028], ["Ga", 0.2863, 0.4623, 0.998], ["Ga", 0.4842, 0.2736, 0.9943], ["Ga", 0.7804, 0.9592, 0.0063], ["Ga", 0.5303, 0.698, 0.9949], ["Ga", 0.7528, 0.5255, 0.0057], ["O", 0.2136, 0.2937, 0.5202], ["Zr", 0.1844, 0.9437, 0.911], ["O", 0.5343, 0.0453, 0.7958], ["Zr", 0.8491, 0.2406, 0.8039], ["O", 0.1564, 0.5425, 0.8162], ["O", 0.1762, 0.18, 0.6009], ["O", 0.9361, 0.7936, 0.7875], ["O", 0.7683, 0.2619, 0.6097], ["O", 0.2357, 0.4208, 0.5872], ["O", 0.2376, 0.2798, 0.6861], ["O", 0.4083, 0.2134, 0.7401], ["O", 0.0716, 0.1721, 0.7248], ["O", 0.7995, 0.3971, 0.7768], ["O", 0.9174, 0.9049, 0.6878], ["Zr", 0.1349, 0.6366, 0.9193], ["O", 0.63, 0.472, 0.6989], ["Zr", 0.7808, 0.8221, 0.667], ["Zr", 0.8441, 0.3648, 0.5733], ["O", 0.2901, 0.0678, 0.805], ["O", 0.2475, 0.5274, 0.9484], ["O", 0.2844, 0.787, 0.5096], ["Zr", 0.4344, 0.7613, 0.5334], ["O", 0.9773, 0.0331, 0.5839], ["O", 0.5005, 0.9158, 0.5129], ["Zr", 0.1578, 0.1361, 0.6664], ["O", 0.6021, 0.2399, 0.6868], ["Zr", 0.5963, 0.1918, 0.826], ["Zr", 0.1713, 0.726, 0.5575], ["O", 0.7777, 0.3071, 0.5234], ["O", 0.7707, 0.5165, 0.8963], ["Zr", 0.7075, 0.1582, 0.9281], ["O", 0.7763, 0.0808, 0.6683], ["O", 0.646, 0.9053, 0.6487], ["O", 0.7328, 0.7922, 0.9095], ["O", 0.1719, 0.0933, 0.8842], ["O", 0.5454, 0.1631, 0.96], ["Zr", 0.3974, 0.0596, 0.758], ["Zr", 0.6302, 0.618, 0.911], ["Zr", 0.9253, 0.0767, 0.716], ["O", 0.4832, 0.7091, 0.9412], ["Zr", 0.1445, 0.0212, 0.5706], ["O", 0.6032, 0.1142, 0.8829], ["O", 0.8453, 0.4205, 0.6987], ["O", 0.7272, 0.1211, 0.7999], ["Zr", 0.6735, 0.9783, 0.7645], ["O", 0.5662, 0.0211, 0.7174], ["Zr", 0.8659, 0.131, 0.6154], ["O", 0.4915, 0.6415, 0.5022], ["O", 0.7291, 0.0044, 0.9543], ["O", 0.828, 0.511, 0.6114], ["O", 0.1781, 0.7433, 0.7883], ["O", 0.37, 0.16, 0.8961], ["O", 0.4281, 0.1473, 0.6501], ["O", 0.434, 0.4992, 0.5689], ["O", 0.6369, 0.0875, 0.5037], ["O", 0.0986, 0.9171, 0.8335], ["O", 0.5088, 0.9133, 0.8957], ["Zr", 0.53, 0.7867, 0.6395], ["O", 0.3745, 0.4076, 0.4853], ["O", 0.9096, 0.6601, 0.54], ["O", 0.0414, 0.9621, 0.7505], ["O", 0.1297, 0.6399, 0.5044], ["O", 0.5598, 0.0487, 0.5979], ["Zr", 0.2502, 0.8928, 0.8097], ["O", 0.9937, 0.2618, 0.9376], ["O", 0.3146, 0.9887, 0.9521], ["O", 0.5519, 0.657, 0.7434], ["O", 0.3213, 0.6079, 0.7424], ["Zr", 0.8912, 0.4037, 0.9248], ["Zr", 0.3679, 0.4691, 0.9074], ["O", 0.2509, 0.3099, 0.7898], ["O", 0.9185, 0.9005, 0.4947], ["O", 0.3278, 0.9034, 0.7514], ["Zr", 0.4554, 0.0577, 0.9221], ["Zr", 0.7797, 0.4721, 0.8355], ["O", 0.2348, 0.7799, 0.9216], ["O", 0.9079, 0.3515, 0.8568], ["O", 0.2713, 0.063, 0.7061], ["Zr", 0.0151, 0.1482, 0.8889], ["O", 0.1087, 0.2648, 0.8562], ["Zr", 0.3895, 0.7732, 0.8908], ["Zr", 0.9347, 0.4853, 0.7481], ["O", 0.0833, 0.6393, 0.5967], ["O", 0.102, 0.0566, 0.5135], ["O", 0.6673, 0.6908, 0.6584], ["Zr", 0.7, 0.3289, 0.7252], ["Zr", 0.8987, 0.9045, 0.5584], ["Zr", 0.1771, 0.6112, 0.7144], ["O", 0.8838, 0.6763, 0.6654], ["O", 0.529, 0.4984, 0.9021], ["O", 0.8245, 0.9194, 0.8548], ["O", 0.7627, 0.3023, 0.9364], ["O", 0.1775, 0.9825, 0.6423], ["O", 0.8338, 0.2104, 0.7388], ["Zr", 0.2681, 0.9063, 0.6889], ["O", 0.0081, 0.3451, 0.7812], ["Zr", 0.064, 0.4168, 0.843], ["Zr", 0.6906, 0.7001, 0.7668], ["O", 0.8512, 0.1011, 0.904], ["Zr", 0.9238, 0.6492, 0.601], ["O", 0.0206, 0.6398, 0.7421], ["O", 0.9879, 0.1229, 0.6587], ["Zr", 0.4074, 0.2885, 0.6837], ["Zr", 0.3416, 0.5467, 0.6187], ["Zr", 0.1154, 0.324, 0.5668], ["Zr", 0.6342, 0.957, 0.5516], ["Zr", 0.4774, 0.5538, 0.7065], ["O", 0.1527, 0.7821, 0.7007], ["Zr", 0.6424, 0.854, 0.8655], ["O", 0.6553, 0.8463, 0.802], ["O", 0.437, 0.2363, 0.8274], ["O", 0.7231, 0.8341, 0.7267], ["O", 0.4466, 0.6446, 0.6553], ["O", 0.7778, 0.0185, 0.5769], ["Zr", 0.9475, 0.9532, 0.8117], ["Zr", 0.6088, 0.0826, 0.6633], ["Zr", 0.4076, 0.1038, 0.5914], ["O", 0.7418, 0.8475, 0.529], ["Zr", 0.004, 0.8162, 0.7279], ["O", 0.3646, 0.7686, 0.8262], ["Zr", 0.3088, 0.6191, 0.809], ["O", 0.1282, 0.1013, 0.974], ["O", 0.4207, 0.4295, 0.6512], ["O", 0.715, 0.3048, 0.8406], ["O", 0.9682, 0.2632, 0.5878], ["O", 0.8582, 0.8058, 0.6052], ["Zr", 0.8537, 0.9307, 0.9171], ["O", 0.2947, 0.3649, 0.8733], ["O", 0.3928, 0.3768, 0.9687], ["O", 0.4305, 0.2345, 0.5591], ["O", 0.8409, 0.9928, 0.7618], ["O", 0.082, 0.8602, 0.5627], ["O", 0.4061, 0.8754, 0.6605], ["O", 0.3073, 0.9967, 0.5681], ["O", 0.0453, 0.6899, 0.9625], ["O", 0.0415, 0.4873, 0.8992], ["O", 0.3051, 0.9211, 0.8705], ["O", 0.2224, 0.5736, 0.6599], ["O", 0.9529, 0.1219, 0.8285], ["Zr", 0.0395, 0.679, 0.8136], ["O", 0.8692, 0.4755, 0.9762], ["O", 0.7986, 0.6044, 0.7355], ["O", 0.057, 0.7069, 0.8716], ["Zr", 0.3625, 0.3746, 0.5463], ["O", 0.0966, 0.4562, 0.722], ["O", 0.7067, 0.6058, 0.8177], ["Zr", 0.2704, 0.2063, 0.8497], ["O", 0.556, 0.7174, 0.8677], ["O", 0.4174, 0.5005, 0.8099], ["Zr", 0.7672, 0.5541, 0.6742], ["O", 0.4137, 0.4152, 0.7275], ["O", 0.5898, 0.3121, 0.7726], ["O", 0.0147, 0.971, 0.9107], ["O", 0.5432, 0.8122, 0.5794], ["Zr", 0.4213, 0.3542, 0.7849], ["O", 0.3251, 0.6987, 0.5812], ["O", 0.8859, 0.8706, 0.9786], ["O", 0.936, 0.5371, 0.8135], ["O", 0.317, 0.6127, 0.8778], ["O", 0.0002, 0.4386, 0.5419], ["Zr", 0.1446, 0.309, 0.7433], ["O", 0.6514, 0.6105, 0.9755]]}, "structure_after_r2scan": {"lattice_angstrom": [[12.272, 0.0, 0.0], [0.0, 12.272, 0.0], [0.0, 0.0, 32.493]], "sites_fractional": [["Ga", 0.0083, 0.0054, 0.4709], ["Ga", 0.2578, 0.303, 0.4636], ["Ga", 0.9836, 0.5745, 0.5088], ["Ga", 0.2126, 0.7221, 0.4646], ["Ga", 0.5235, 0.0151, 0.4691], ["Ga", 0.7125, 0.215, 0.4845], ["Ga", 0.4704, 0.5159, 0.4673], ["Ga", 0.7886, 0.8121, 0.4752], ["Sb", 0.1016, 0.4011, 0.4254], ["Sb", 0.3716, 0.134, 0.4303], ["Sb", 0.1199, 0.8778, 0.422], ["Sb", 0.3572, 0.627, 0.4157], ["Sb", 0.6175, 0.3739, 0.4337], ["Sb", 0.8709, 0.1358, 0.4303], ["Sb", 0.6348, 0.8827, 0.4216], ["Sb", 0.8742, 0.6327, 0.4382], ["Ga", 0.0017, 0.2543, 0.3794], ["Ga", 0.2546, 0.0031, 0.3789], ["Ga", 0.9938, 0.7442, 0.3797], ["Ga", 0.2385, 0.4893, 0.374], ["Ga", 0.5003, 0.2532, 0.3802], ["Ga", 0.7596, 0.0099, 0.3772], ["Ga", 0.502, 0.7535, 0.3772], ["Ga", 0.7502, 0.4982, 0.3842], ["Sb", 0.125, 0.125, 0.3305], ["Sb", 0.375, 0.375, 0.3305], ["Sb", 0.125, 0.625, 0.3305], ["Sb", 0.375, 0.875, 0.3305], ["Sb", 0.625, 0.125, 0.3305], ["Sb", 0.875, 0.375, 0.3305], ["Sb", 0.625, 0.625, 0.3305], ["Sb", 0.875, 0.875, 0.3305], ["Ga", 0.0, 0.0, 0.2833], ["Ga", 0.25, 0.25, 0.2833], ["Ga", 0.0, 0.5, 0.2833], ["Ga", 0.25, 0.75, 0.2833], ["Ga", 0.5, 0.0, 0.2833], ["Ga", 0.75, 0.25, 0.2833], ["Ga", 0.5, 0.5, 0.2833], ["Ga", 0.75, 0.75, 0.2833], ["Sb", 0.125, 0.375, 0.2361], ["Sb", 0.375, 0.125, 0.2361], ["Sb", 0.125, 0.875, 0.2361], ["Sb", 0.375, 0.625, 0.2361], ["Sb", 0.625, 0.375, 0.2361], ["Sb", 0.875, 0.125, 0.2361], ["Sb", 0.625, 0.875, 0.2361], ["Sb", 0.875, 0.625, 0.2361], ["Ga", 0.0, 0.25, 0.1888], ["Ga", 0.25, 0.0, 0.1888], ["Ga", 0.0, 0.75, 0.1888], ["Ga", 0.25, 0.5, 0.1888], ["Ga", 0.5, 0.25, 0.1888], ["Ga", 0.75, 0.0, 0.1888], ["Ga", 0.5, 0.75, 0.1888], ["Ga", 0.75, 0.5, 0.1888], ["Sb", 0.125, 0.125, 0.1416], ["Sb", 0.375, 0.375, 0.1416], ["Sb", 0.125, 0.625, 0.1416], ["Sb", 0.375, 0.875, 0.1416], ["Sb", 0.625, 0.125, 0.1416], ["Sb", 0.875, 0.375, 0.1416], ["Sb", 0.625, 0.625, 0.1416], ["Sb", 0.875, 0.875, 0.1416], ["Ga", 0.0053, 0.9969, 0.0931], ["Ga", 0.2455, 0.2537, 0.0945], ["Ga", 0.0039, 0.4956, 0.0925], ["Ga", 0.254, 0.746, 0.0925], ["Ga", 0.5015, 0.998, 0.0927], ["Ga", 0.7542, 0.2459, 0.0914], ["Ga", 0.5062, 0.4934, 0.0939], ["Ga", 0.7444, 0.7542, 0.097], ["Sb", 0.1234, 0.361, 0.0396], ["Sb", 0.3815, 0.1399, 0.0485], ["Sb", 0.1334, 0.8746, 0.0447], ["Sb", 0.3801, 0.6108, 0.0452], ["Sb", 0.6304, 0.3741, 0.0431], ["Sb", 0.8834, 0.1183, 0.0422], ["Sb", 0.6162, 0.8578, 0.0437], ["Sb", 0.8769, 0.6366, 0.0535], ["Ga", 0.0385, 0.2003, 0.9891], ["Ga", 0.2455, 0.0293, 0.0042], ["Ga", 0.9802, 0.7663, 0.0026], ["Ga", 0.2841, 0.4589, 0.9988], ["Ga", 0.4846, 0.2723, 0.9947], ["Ga", 0.7769, 0.9546, 0.006], ["Ga", 0.5279, 0.6958, 0.9946], ["Ga", 0.7517, 0.5239, 0.0056], ["O", 0.2028, 0.2957, 0.5193], ["Zr", 0.1835, 0.9446, 0.9176], ["O", 0.5268, 0.0408, 0.7956], ["Zr", 0.8432, 0.2345, 0.8035], ["O", 0.1522, 0.5351, 0.8156], ["O", 0.1677, 0.1784, 0.6006], ["O", 0.9245, 0.7857, 0.7854], ["O", 0.7623, 0.2609, 0.6099], ["O", 0.227, 0.4206, 0.5871], ["O", 0.2312, 0.2739, 0.6874], ["O", 0.398, 0.2074, 0.741], ["O", 0.0623, 0.166, 0.7236], ["O", 0.7931, 0.3931, 0.7772], ["O", 0.9058, 0.9052, 0.685], ["Zr", 0.1333, 0.6329, 0.92], ["O", 0.6273, 0.4703, 0.6988], ["Zr", 0.7693, 0.8243, 0.6656], ["Zr", 0.8337, 0.3654, 0.5736], ["O", 0.2867, 0.0603, 0.8061], ["O", 0.2451, 0.5235, 0.9491], ["O", 0.2801, 0.786, 0.5101], ["Zr", 0.4299, 0.7587, 0.533], ["O", 0.9687, 0.0269, 0.5825], ["O", 0.4958, 0.9133, 0.5118], ["Zr", 0.1502, 0.1334, 0.6657], ["O", 0.5927, 0.2375, 0.6874], ["Zr", 0.5916, 0.1852, 0.8261], ["Zr", 0.167, 0.7253, 0.5581], ["O", 0.767, 0.3079, 0.5238], ["O", 0.7662, 0.5095, 0.8966], ["Zr", 0.706, 0.1531, 0.9279], ["O", 0.7669, 0.0772, 0.6661], ["O", 0.6308, 0.9034, 0.6497], ["O", 0.7268, 0.7847, 0.9094], ["O", 0.1671, 0.0844, 0.8841], ["O", 0.5464, 0.1615, 0.9606], ["Zr", 0.3898, 0.0526, 0.7574], ["Zr", 0.6282, 0.6138, 0.9111], ["Zr", 0.9165, 0.0711, 0.7137], ["O", 0.4789, 0.7051, 0.9413], ["Zr", 0.1353, 0.022, 0.5692], ["O", 0.5983, 0.1091, 0.8834], ["O", 0.8423, 0.4197, 0.6989], ["O", 0.722, 0.1117, 0.8009], ["Zr", 0.6651, 0.9746, 0.7645], ["O", 0.5572, 0.0181, 0.7173], ["Zr", 0.8588, 0.1274, 0.6134], ["O", 0.4857, 0.6359, 0.5031], ["O", 0.7254, 0.9987, 0.9537], ["O", 0.8257, 0.5136, 0.613], ["O", 0.1777, 0.7319, 0.788], ["O", 0.3646, 0.1527, 0.8981], ["O", 0.4224, 0.1436, 0.65], ["O", 0.4286, 0.4918, 0.5707], ["O", 0.6307, 0.0864, 0.5035], ["O", 0.0869, 0.9059, 0.8271], ["O", 0.5004, 0.9085, 0.8956], ["Zr", 0.5193, 0.7822, 0.6393], ["O", 0.3686, 0.4052, 0.4853], ["O", 0.9146, 0.6785, 0.543], ["O", 0.0278, 0.9532, 0.7462], ["O", 0.125, 0.6399, 0.5051], ["O", 0.5517, 0.0466, 0.5973], ["Zr", 0.2437, 0.8867, 0.8107], ["O", 0.9937, 0.252, 0.9369], ["O", 0.3206, 0.9832, 0.9552], ["O", 0.5514, 0.6522, 0.7445], ["O", 0.3206, 0.5993, 0.7432], ["Zr", 0.8896, 0.3976, 0.9251], ["Zr", 0.3642, 0.463, 0.9081], ["O", 0.2443, 0.3036, 0.7904], ["O", 0.9091, 0.9026, 0.4934], ["O", 0.3171, 0.8981, 0.7516], ["Zr", 0.4565, 0.0544, 0.9235], ["Zr", 0.7773, 0.4671, 0.8359], ["O", 0.2301, 0.7763, 0.9252], ["O", 0.904, 0.3476, 0.8569], ["O", 0.2641, 0.0578, 0.706], ["Zr", 0.0112, 0.1404, 0.8878], ["O", 0.1037, 0.257, 0.8558], ["Zr", 0.3823, 0.7693, 0.8921], ["Zr", 0.9302, 0.4792, 0.7484], ["O", 0.0821, 0.6415, 0.5993], ["O", 0.0949, 0.0582, 0.5125], ["O", 0.6622, 0.6892, 0.6573], ["Zr", 0.6925, 0.326, 0.7257], ["Zr", 0.8934, 0.8945, 0.5573], ["Zr", 0.1726, 0.6067, 0.7168], ["O", 0.8818, 0.6809, 0.6684], ["O", 0.5244, 0.4943, 0.9031], ["O", 0.8235, 0.9108, 0.8548], ["O", 0.7643, 0.295, 0.9378], ["O", 0.1683, 0.9796, 0.6426], ["O", 0.823, 0.2058, 0.7386], ["Zr", 0.2551, 0.9009, 0.689], ["O", 0.0008, 0.3369, 0.7811], ["Zr", 0.0613, 0.4114, 0.8435], ["Zr", 0.6897, 0.6976, 0.7681], ["O", 0.849, 0.0935, 0.9037], ["Zr", 0.9223, 0.6504, 0.6039], ["O", 0.015, 0.633, 0.7427], ["O", 0.9796, 0.1223, 0.6569], ["Zr", 0.4037, 0.2838, 0.6846], ["Zr", 0.3337, 0.5421, 0.6192], ["Zr", 0.105, 0.3263, 0.5657], ["Zr", 0.6283, 0.954, 0.5513], ["Zr", 0.4711, 0.5523, 0.7082], ["O", 0.1405, 0.7756, 0.7008], ["Zr", 0.6356, 0.8482, 0.8661], ["O", 0.6508, 0.8435, 0.8025], ["O", 0.4327, 0.2317, 0.8293], ["O", 0.7174, 0.8296, 0.7265], ["O", 0.443, 0.6377, 0.6556], ["O", 0.7708, 0.0125, 0.5763], ["Zr", 0.9369, 0.947, 0.8089], ["Zr", 0.5987, 0.0797, 0.6626], ["Zr", 0.3988, 0.1005, 0.5911], ["O", 0.7348, 0.8435, 0.5283], ["Zr", 0.9872, 0.806, 0.7244], ["O", 0.359, 0.7636, 0.8276], ["Zr", 0.3037, 0.6127, 0.8107], ["O", 0.1321, 0.0883, 0.9734], ["O", 0.4076, 0.4239, 0.6524], ["O", 0.7127, 0.2961, 0.841], ["O", 0.9585, 0.2605, 0.5844], ["O", 0.848, 0.8034, 0.606], ["Zr", 0.8522, 0.9247, 0.917], ["O", 0.2879, 0.3584, 0.8747], ["O", 0.3904, 0.3736, 0.9692], ["O", 0.4199, 0.2306, 0.5585], ["O", 0.8318, 0.9891, 0.76], ["O", 0.0773, 0.8595, 0.5616], ["O", 0.3929, 0.8674, 0.6607], ["O", 0.2982, 0.9936, 0.5682], ["O", 0.0392, 0.6828, 0.9624], ["O", 0.0401, 0.4786, 0.8995], ["O", 0.2911, 0.9125, 0.8726], ["O", 0.2185, 0.572, 0.6623], ["O", 0.9465, 0.1149, 0.8276], ["Zr", 0.0349, 0.6763, 0.8127], ["O", 0.8665, 0.4729, 0.9754], ["O", 0.795, 0.6003, 0.7365], ["O", 0.0571, 0.6973, 0.8707], ["Zr", 0.354, 0.3719, 0.5462], ["O", 0.0934, 0.4505, 0.7236], ["O", 0.7062, 0.6035, 0.8192], ["Zr", 0.2663, 0.199, 0.8512], ["O", 0.5507, 0.7125, 0.8679], ["O", 0.4102, 0.4915, 0.8114], ["Zr", 0.7624, 0.5541, 0.6755], ["O", 0.4221, 0.4075, 0.7284], ["O", 0.585, 0.3022, 0.7734], ["O", 0.0136, 0.9628, 0.9119], ["O", 0.5366, 0.8108, 0.5794], ["Zr", 0.4132, 0.3458, 0.7857], ["O", 0.3215, 0.694, 0.5812], ["O", 0.8819, 0.8656, 0.9786], ["O", 0.9331, 0.5321, 0.8139], ["O", 0.3102, 0.6078, 0.8789], ["O", 0.9901, 0.446, 0.5436], ["Zr", 0.1375, 0.3008, 0.7436], ["O", 0.6492, 0.6086, 0.9754]]}, "definitions": "The barrier for holes is the channel's valence edge less the insulator's, and that for electrons is the insulator's conduction edge less the channel's. By our own rule, the glass's valence edge passes over one filled level for every 20 anions, which in oxides usually puts it 0.2 to 0.7 eV under the highest, and with nitrogen can put it further. Its conduction edge passes over up to as many empty levels that are spread over fewer than ten atoms.", "run_times": ["r²SCAN and HSE06 on the channel's crystal in our DFT code (8 atoms): 64 s on 16 vCPUs (AMD EPYC).", "melt, quench and vibrations of the glass with PET-MAD, 6 runs (99 atoms): 888 to 1,535 s each on 4 vCPUs (AMD EPYC, Intel Xeon).", "r²SCAN relaxation of the glass in our DFT code, 6 runs (99 atoms): 70 to 394 s each on 16 vCPUs (AMD EPYC, Intel Xeon).", "levels of the glass in our DFT code, once with HSE06 and twice with dielectric-dependent PBE0, 6 runs (99 atoms): 195 to 486 s each on 16 vCPUs (AMD EPYC, Intel Xeon).", "melt and quench of the insulator on the channel with PET-MAD, 10 runs (250 atoms): 532 to 1,293 s each on 16 vCPUs (AMD EPYC, Intel Xeon).", "r²SCAN relaxation of the stack in our DFT code, 10 runs (250 atoms): 265 to 673 s each on 16 vCPUs (AMD EPYC, Intel Xeon)."]}